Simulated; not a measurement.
{"formula": "YMgAgAu", "space_group": "F-43m", "property": "Mössbauer parameters", "of": {"nucleus": "197Au"}, "method": {"name": "r²SCAN", "program": "dft", "known_error": "In our tests on ten salts, and no alloy, its splittings missed the measured ones by 0.4 mm/s on average, and by as much where they were small."}, "notes": ["The parameters are for atoms at rest. They are calculated with harder PAW data than usual. Velocities are for the γ ray of 77.3 keV.", "The line was fitted to shifts from −1.47 to +2.45 mm/s, so one outside that range may be further off.", "The values leave out spin–orbit coupling."], "structure": {"cell": {"a": 6.919}, "sites": [["Y", "4a", 0, 0, 0], ["Mg", "4b", 0.5, 0.5, 0.5], ["Ag", "4c", 0.25, 0.25, 0.25], ["Au", "4d", 0.75, 0.75, 0.75]], "relaxed_in": "r²SCAN", "starting_structure": "a calculated one from the Alexandria database"}, "values": {"sites": {"Au": {"isomer_shift_mm_per_s": null, "quadrupole_splitting_mm_per_s": 0}}}, "ground_state": {"method": "r²SCAN", "program": "dft", "energy_above_hull_meV_per_atom": 19, "magnetic_order": "none"}, "notes_on_the_results": {"notes": ["At Au the isomer shift comes out as +5.64 mm/s.", "By Löwdin's projections, Au's d orbitals hold 9.67 electrons. These counts move charge from anions to cations, so they compare only between sites with like neighbours, and to about 0.03 electron.", "The isomer shift is against a source in Pt, from the density at the nucleus by a straight line that is fitted to the measured shifts of 12 sites. It misses those by nearly a fifth of their range, so the shift isn't given as a value."]}, "run_times": {"this_property": ["r²SCAN single point with electric field gradients, 2 runs (4 atoms, 800 eV cutoff): 31 s (17×17×17 k-mesh) and 70 s (23×23×23 k-mesh) on 4 vCPUs (AMD EPYC).", "r²SCAN single point (4 atoms, 14×14×14 k-mesh): 15 s on 4 vCPUs (AMD EPYC).", "Together these used 7.7 vCPU-minutes."]}}